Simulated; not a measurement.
{"formula": "VSbO4", "space_group": "I4_1md", "property": "spontaneous polarisation and its reversal", "method": {"name": "r²SCAN, with a search for a non-polar structure from which the Berry phase could be followed, at 0 K", "program": "The DFT code, with our own scripts for that search", "known_error": "The error of these figures isn't known, since our tests against measurement counted no such run."}, "notes": ["The values leave out spin–orbit coupling.", "The remaining notes are on the crystal's structure and ground state.", "r²SCAN can choose the wrong magnetic order, or give one to a crystal that really has none."], "caution": "The crystal's structure or ground state is in some doubt; see the notes after the results.", "values": {"spontaneous_polarisation_μC_per_cm2": null, "switching_barrier_upper_bound_meV_per_atom": null, "polar_well_depth_upper_bound_meV_per_atom": null, "ideal_switching_field_upper_bound_MV_per_cm": null}, "structure": {"cell": {"a": 6.517, "c": 6.215}, "sites": [["V", "4a", 0, 0, 0], ["Sb", "4a", 0, 0, 0.4862], ["O", "8b", 0, 0.1923, 0.7371], ["O", "8b", 0, 0.1983, 0.2463]], "relaxed_in": "r²SCAN", "starting_structure": "a calculated one from the Materials Project"}, "ground_state": {"method": "r²SCAN", "program": "dft", "energy_above_hull_meV_per_atom": 0, "magnetic_order": "ferromagnetic"}, "notes_on_the_results": {"notes": ["This run failed a check, so its figures are only in these notes, as calculated, and aren't given as values. In r²SCAN the crystal's own gap is only 0.12 eV, under our limit of 0.15 eV, below which a Berry phase may not be converged.", "No polarisation or barrier is given. The reference is a non-polar structure halfway to the reversed crystal, but its moments aren't the crystal's. Each atom is taken straight to a nearby place of its kind in the reversed copy, so routes on which a group turns far, and most on which layers slide, aren't tried.", "Relaxed with its symmetry held, the reference has space group I4_1/amd, and came out 101 meV per atom above the crystal.", "With its own axes and origin (choice 2), it has a = 7.128 Å and c = 6.375 Å, with V at 4a (0, 0.75, 0.125), Sb at 4b (0, 0.25, 0.375) and O at 16h (0, 0.0656, 0.7019).", "The remaining notes are on the crystal's structure and ground state.", "The gap depends on the magnetic order: on the k-points of the final runs in r²SCAN, an order with opposed spins at +2.3 meV per V has a gap about 0.3 eV wider than the given order's.", "Without a U, the gap in r²SCAN of a compound with moments on an open d shell can be several times too narrow."]}, "run_times": {"this_property": ["r²SCAN relaxation, 5 runs (12 atoms, spin-polarised): from 9 s (8×8×8 k-mesh, 2 steps) to 21 s (192 k-points, 11 steps) on 16 vCPUs (AMD EPYC), summing to 80 s.", "r²SCAN relaxation (12 atoms, 5×5×5 k-mesh, 2 steps): 14 s on 4 vCPUs (AMD EPYC).", "r²SCAN single point (12 atoms, 256 k-points): 10 s on 4 vCPUs (AMD EPYC).", "r²SCAN single point with band energies, 4 runs (12 atoms, 4×4×4 k-mesh): from 12 s (bands at 10 k-points) to 16 s (bands at 62 k-points) on 4 vCPUs (AMD EPYC), summing to 55 s.", "Together these used 27 vCPU-minutes."]}}